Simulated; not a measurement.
{"formula": "CoMnSc2O6", "space_group": "P2_1/c", "property": "phonon spectrum", "method": {"name": "harmonic phonons by finite displacements in r²SCAN+U", "program": "The DFT code for the forces and phonopy 4.13 for the interpolation, with our own scripts for the force constants and sums", "known_error": "In our tests of r²SCAN on magnetic insulators, mostly with a U, the highest optical frequency at Γ, without any longitudinal shift, was typically 1% from the measured one and at worst 35% (17 crystals), and the entropy, which lacks the spins' part, up to 22% too low (4)."}, "notes": ["The force constants are from frozen waves at 8 distinct wavevectors, on a superlattice that is at least 10 Å across.", "The LO–TO splitting is from Born charges and ε∞ found by perturbation theory with PBEsol+U, on the crystal as relaxed in PBEsol+U, with a U of 3.32 eV on Co and 3.9 eV on Mn, so the longitudinal modes and the highest frequency are less sure than the rest.", "The optical frequencies at Γ are without the shift of the longitudinal modes.", "The sums over the modes are given whether or not the crystal survives to each temperature, and leave out anharmonicity, thermal expansion and the spins' part.", "An instability between the calculated wavevectors could be missed, as could a weak one to a uniform strain.", "The Debye temperature is that of a Debye spectrum with the same mean frequency, and can lie far from the usual one, which rests on the sound waves.", "The dispersion's lines are in the reciprocal axes of the conventional cell, and run from Γ up to the wave that doubles the primitive cell. A point with * is interpolated, which is least sure for the lowest branches, and can make a real mode imaginary. At ζ = 0 the longitudinal modes have their shift for that direction.", "Wavevectors q are in the reciprocal axes of the conventional cell.", "The remaining notes are on the crystal's structure and ground state.", "In our tests on oxides, the gap in r²SCAN with a U missed measured ones by 0.5 eV on average, and was about as often too wide as too narrow.", "r²SCAN+U can choose the wrong magnetic order, or give one to a crystal that really has none."], "values": {"has_imaginary_modes": false, "highest_frequency_cm-1": 706, "optical_frequencies_at_gamma_cm-1": [97, 134, 141, 148, 152, 187, 194, 201, 203, 206, 214, 221, 223, 258, 258, 259, 278, 294, 296, 303, 310, 319, 327, 334, 334, 347, 359, 371, 378, 384, 400, 415, 433, 441, 449, 450, 451, 465, 481, 487, 490, 494, 513, 523, 527, 550, 559, 560, 562, 582, 593, 595, 602, 632, 632, 655, 664], "highest_longitudinal_frequency_at_gamma_cm-1": 701, "frequencies_at_zone_boundary_cm-1": {"q = (0, 0, 1/2)": [79, 79, 95, 95, 119, 119, 159, 159, 179, 179, 193, 193, 229, 229, 236, 236, 254, 254, 266, 266, 295, 295, 301, 301, 326, 326, 338, 338, 356, 356, 378, 378, 402, 402, 411, 411, 450, 450, 460, 460, 481, 481, 490, 490, 521, 521, 543, 543, 552, 552, 570, 570, 588, 588, 616, 616, 647, 647, 662, 662], "q = (1/2, 0, 1/2)": [82, 82, 129, 129, 142, 142, 157, 157, 174, 174, 198, 198, 230, 230, 242, 242, 255, 255, 262, 262, 273, 273, 285, 285, 320, 320, 340, 340, 354, 354, 386, 386, 398, 398, 407, 407, 442, 442, 460, 460, 478, 478, 488, 488, 493, 493, 522, 522, 541, 541, 567, 567, 598, 598, 613, 613, 674, 674, 699, 699], "q = (1/2, 1/2, 1/2)": [94, 94, 132, 132, 136, 136, 170, 170, 187, 187, 198, 198, 213, 213, 227, 227, 230, 230, 275, 275, 284, 284, 292, 292, 301, 301, 327, 327, 371, 371, 387, 387, 414, 414, 432, 432, 438, 438, 467, 467, 468, 468, 494, 494, 496, 496, 518, 518, 551, 551, 575, 575, 605, 605, 620, 620, 641, 641, 676, 676], "q = (0, 1/2, 0)": [98, 98, 122, 122, 139, 139, 161, 161, 194, 194, 198, 198, 223, 223, 245, 245, 252, 252, 262, 262, 277, 277, 291, 291, 331, 331, 339, 339, 351, 351, 358, 358, 399, 399, 428, 428, 454, 454, 458, 458, 472, 472, 494, 494, 511, 511, 519, 519, 542, 542, 581, 581, 587, 587, 609, 609, 659, 659, 701, 701], "q = (0, 1/2, 1/2)": [100, 100, 102, 102, 147, 147, 149, 149, 196, 196, 206, 206, 235, 235, 242, 242, 258, 258, 279, 279, 281, 281, 299, 299, 306, 306, 342, 342, 345, 345, 366, 366, 393, 393, 427, 427, 453, 453, 460, 460, 466, 466, 498, 498, 507, 507, 521, 521, 540, 540, 573, 573, 591, 591, 604, 604, 674, 674, 688, 688], "q = (1/2, 0, 0)": [107, 108, 133, 134, 137, 159, 165, 168, 172, 175, 184, 192, 209, 219, 223, 241, 245, 258, 268, 274, 279, 290, 303, 304, 310, 311, 317, 329, 357, 358, 381, 384, 384, 395, 407, 415, 440, 454, 456, 460, 472, 482, 485, 486, 503, 515, 516, 528, 538, 539, 557, 572, 584, 595, 606, 629, 675, 679, 682, 703], "q = (1/2, 1/2, 0)": [122, 122, 137, 137, 154, 154, 160, 160, 182, 182, 201, 201, 211, 211, 226, 226, 233, 233, 253, 253, 284, 284, 288, 288, 313, 313, 329, 329, 364, 364, 399, 399, 409, 409, 428, 428, 439, 439, 455, 455, 477, 477, 493, 493, 502, 502, 516, 516, 538, 538, 579, 579, 606, 606, 625, 625, 641, 641, 675, 675]}, "dispersion_cm-1": {"(ζ, 0, 0)": {"ζ = 0": [0, 0, 0, 97, 134, 144, 148, 152, 187, 194, 201, 203, 206, 214, 221, 225, 258, 259, 268, 278, 296, 303, 310, 319, 327, 334, 334, 342, 347, 359, 371, 378, 384, 400, 415, 436, 449, 450, 451, 465, 466, 481, 490, 494, 513, 522, 527, 550, 554, 559, 562, 567, 584, 593, 595, 602, 632, 655, 664, 695], "ζ = 1/4*": [81, 85, 106, 120, 129, 136, 161, 163, 168, 185, 198, 202, 210, 214, 229, 239, 244, 246, 271, 272, 275, 285, 301, 304, 324, 334, 342, 347, 350, 363, 374, 388, 390, 397, 403, 415, 446, 448, 455, 464, 471, 475, 487, 492, 508, 516, 531, 532, 543, 547, 558, 575, 581, 596, 598, 621, 654, 667, 672, 702], "ζ = 1/2": [107, 108, 133, 134, 137, 159, 165, 168, 172, 175, 184, 192, 209, 219, 223, 241, 245, 258, 268, 274, 279, 290, 303, 304, 310, 311, 317, 329, 357, 358, 381, 384, 384, 395, 407, 415, 440, 454, 456, 460, 472, 482, 485, 486, 503, 515, 516, 528, 538, 539, 557, 572, 584, 595, 606, 629, 675, 679, 682, 703]}, "(0, ζ, 0)": {"ζ = 0": [0, 0, 0, 99, 134, 141, 148, 153, 187, 197, 201, 203, 206, 214, 221, 223, 258, 258, 268, 278, 294, 296, 310, 319, 327, 332, 334, 334, 358, 359, 371, 381, 384, 405, 415, 433, 441, 449, 451, 458, 465, 487, 490, 494, 494, 523, 527, 546, 550, 559, 560, 570, 582, 595, 602, 631, 632, 655, 664, 699], "ζ = 1/4*": [68, 69, 104, 122, 131, 140, 153, 167, 175, 188, 195, 207, 215, 219, 229, 231, 237, 258, 264, 269, 287, 295, 307, 319, 319, 327, 339, 340, 343, 365, 367, 374, 392, 408, 413, 422, 447, 453, 454, 459, 470, 482, 491, 495, 497, 520, 523, 535, 548, 552, 561, 574, 583, 599, 603, 621, 644, 661, 680, 702], "ζ = 1/2": [98, 98, 122, 122, 139, 139, 161, 161, 194, 194, 198, 198, 223, 223, 245, 245, 252, 252, 262, 262, 277, 277, 291, 291, 331, 331, 339, 339, 351, 351, 358, 358, 399, 399, 428, 428, 454, 454, 458, 458, 472, 472, 494, 494, 511, 511, 519, 519, 542, 542, 581, 581, 587, 587, 609, 609, 659, 659, 701, 701]}, "(0, 0, ζ)": {"ζ = 0": [0, 0, 0, 97, 134, 148, 152, 160, 189, 194, 201, 203, 207, 214, 221, 233, 258, 259, 278, 279, 296, 303, 310, 310, 319, 327, 334, 334, 347, 359, 371, 378, 384, 400, 418, 434, 449, 450, 451, 465, 481, 487, 490, 494, 502, 513, 527, 550, 559, 560, 562, 579, 593, 595, 602, 607, 632, 642, 655, 664], "ζ = 1/4*": [41, 50, 70, 98, 125, 134, 162, 165, 173, 181, 197, 209, 215, 222, 229, 238, 250, 266, 272, 273, 280, 297, 305, 316, 324, 331, 332, 335, 351, 359, 370, 383, 389, 404, 413, 421, 447, 454, 454, 466, 479, 482, 489, 490, 515, 524, 527, 549, 554, 558, 564, 579, 582, 593, 612, 614, 640, 644, 657, 664], "ζ = 1/2": [79, 79, 95, 95, 119, 119, 159, 159, 179, 179, 193, 193, 229, 229, 236, 236, 254, 254, 266, 266, 295, 295, 301, 301, 326, 326, 338, 338, 356, 356, 378, 378, 402, 402, 411, 411, 450, 450, 460, 460, 481, 481, 490, 490, 521, 521, 543, 543, 552, 552, 570, 570, 588, 588, 616, 616, 647, 647, 662, 662]}}, "density_of_states": {"bin_width_cm-1": 40, "percent_of_modes": [0, 1, 4, 6, 7, 8, 8, 7, 7, 6, 6, 9, 8, 6, 5, 4, 4, 2]}, "mean_frequency_cm-1": 374, "mean_frequency_by_element_cm-1": {"Co": 226, "Mn": 350, "Sc": 257, "O": 442}, "debye_temperature_of_the_mean_frequency_K": 717, "widest_gap_cm-1": 0, "zero_point_energy_meV_per_atom": 69.5, "vibrational_free_energy_meV_per_atom": {"50 K": 69, "100 K": 69, "200 K": 62, "298 K": 48, "600 K": -30, "1000 K": -188}, "vibrational_entropy_J_per_K_mol_atoms": {"50 K": 0.6, "100 K": 3.1, "200 K": 10.2, "298 K": 16.8, "600 K": 31.7, "1000 K": 43.8}, "isochoric_heat_capacity_J_per_K_mol_atoms": {"50 K": 1.7, "100 K": 6.3, "200 K": 14.4, "298 K": 18.8, "600 K": 23.1, "1000 K": 24.2}, "isochoric_specific_heat_at_298_K_J_per_g_K": 0.626, "mean_on_site_force_constant_N_per_m": {"Co": 211, "Mn": 477, "Sc": 211, "O": 206}, "rms_displacement_along_one_axis_at_298_K_Å": {"Co": 0.067, "Mn": 0.055, "Sc": 0.072, "O": 0.078}, "rms_displacement_along_one_axis_at_0_K_Å": {"Co": 0.039, "Mn": 0.034, "Sc": 0.043, "O": 0.054}, "rms_displacement_by_axis_at_298_K_Å": {"Co": {"a": 0.066, "b": 0.06, "c": 0.064}, "Mn": {"a": 0.054, "b": 0.053, "c": 0.057}, "Sc": {"a": 0.069, "b": 0.062, "c": 0.081}, "O": {"a": 0.075, "b": 0.072, "c": 0.084}}}, "structure": {"cell": {"a": 5.009, "b": 5.35, "c": 8.937, "beta": 123.25}, "sites": [["Co", "2a", 0, 0, 0], ["Mn", "2d", 0.5, 0, 0.5], ["Sc", "4e", 0.2153, 0.0736, 0.7444], ["O", "4e", 0.1329, 0.1839, 0.436], ["O", "4e", 0.2432, 0.7052, 0.419], ["O", "4e", 0.4074, 0.0647, 0.2647]], "relaxed_in": "r²SCAN+U (U = 2.3 eV on Co and 1.7 eV on Mn)", "starting_structure": "a guess, made by putting other elements into a known structure and scaling its cell"}, "ground_state": {"method": "r²SCAN+U", "program": "dft", "energy_above_hull_meV_per_atom": 33, "magnetic_order": "ferromagnetic"}, "notes_on_the_results": {"notes": ["The zone's boundary is listed only where a wave doubles the cell. The softest mode there has 35% of its kinetic energy on O, 30% on Sc, 21% on Co and 15% on Mn, and moves the atoms mostly along a. O moves furthest.", "The spectrum has no gap wider than 6 cm⁻¹.", "The forces are those of its calculated ferromagnetic order at 0 K."]}, "run_times": {"this_property": ["r²SCAN+U single point, 145 runs (spin-polarised): from 19 s (20 atoms, 144 k-points) to 7.8 min (40 atoms, 72 k-points) on 16 vCPUs, summing to 5.1 h.", "PBEsol+U single point, 4 runs (20 atoms, spin-polarised): from 8 s (24 k-points, light settings) to 26 s (60 k-points) on 4 vCPUs (Intel Xeon), summing to 59 s.", "PBEsol+U single point (20 atoms, 200 k-points, spin-polarised): 13 s on 16 vCPUs (AMD EPYC).", "PBEsol+U search for the lowest filling of the orbitals, 2 runs (20 atoms, spin-polarised, light settings): 15 s (18 k-points) and 2.3 min (12 k-points) on 4 vCPUs (Intel Xeon).", "PBEsol+U relaxation (20 atoms, 60 k-points, spin-polarised, 6 steps): 31 s on 16 vCPUs (Intel Xeon).", "PBEsol+U single point with band energies, 4 runs (20 atoms, 200 k-points, spin-polarised): from 20 s (bands at 126 k-points) to 44 s (bands at 85 k-points) on 16 vCPUs, summing to 1.9 min.", "PBEsol+U DFPT permittivity and Born charges with their ground state (20 atoms, 120 k-points, further k-points of its own for the field's response, spin-polarised): 2.8 min on 16 vCPUs (AMD EPYC).", "phonopy, phonon spectrum and thermal properties from given force constants (20 atoms): 8 s on 4 vCPUs (AMD EPYC).", "phonopy, phonon density of states from given force constants (20 atoms): 4 s on 4 vCPUs (AMD EPYC).", "phonopy, phonon dispersion from given force constants (20 atoms): 2 s on 4 vCPUs (AMD EPYC).", "Together these used 83 vCPU-hours."]}}